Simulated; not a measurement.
{"formula": "Sr3AsP", "space_group": "P2_1/c", "property": "orbital make-up of the electronic states", "method": {"name": "r²SCAN+rVV10, with Löwdin's projections of the states", "program": "our DFT code", "known_error": "In our tests on 61 crystals, our DFT code and VASP agreed within 0.05 eV on a centre and 1 point on a share nine times in ten, but another choice of orbitals often changes a share by 10 to 60% of itself, and typically moves a centre by 0.1 eV, or by 0.3 for an early metal's d and 0.7 for a metal's p."}, "notes": ["Our DFT code projects the states on free atoms' orbitals, made orthogonal by Löwdin's method, and our own script averages over energy, so counts and shares are approximate.", "A shell's centre is the mean energy of the middle 80% of its filled states, over all its element's atoms, and its marks are the means around their 10% and 90% points. Its count includes its share of the bonds, so a formally empty shell has one too.", "Energies are from the valence-band top, and states are counted down to −17 eV. A shell may have gaps between its marks, so its centre is a mean and needn't be a level. Weight in a distant band can pull a mark far out, and the centre too.", "The shares of the highest filled and the lowest empty state are means over any states that are degenerate with them. Those within 0.3 eV can differ, since a flatter band nearby can outweigh that state.", "The rest of the states lies in shells that aren't named, such as most elements' outer s, or in no orbital, as between the atoms. At the lowest empty state it is so large that the named shells are a poor description. Most metals' empty p shells aren't projected on, so their neighbours' counts and shares take in part of that weight.", "The empty d shell of Sr is projected on for the shares, and not for the counts.", "The d shell of Sr is wide enough to take in part of the neighbours' states, so its weight in the filled states can be too high."], "caution": "The crystal's structure or ground state is in some doubt; see the notes after the results.", "structure": {"cell": {"a": 8.875, "b": 8.351, "c": 8.576, "beta": 98.25}, "sites": [["Sr", "4e", 0.0609, 0.009, 0.2241], ["Sr", "4e", 0.2775, 0.1129, 0.5882], ["Sr", "4e", 0.3754, 0.6969, 0.4965], ["As", "4e", 0.4166, 0.0727, 0.2639], ["P", "4e", 0.0557, 0.7196, 0.0117]], "relaxed_in": "r²SCAN+rVV10", "starting_structure": "a calculated one from the Alexandria database"}, "values": {"filled_shells": {"As 4s": {"electrons_per_atom": 1.8, "centre_eV": -9.48, "lower_mark_eV": -9.7, "upper_mark_eV": -9.3}, "As 4p": {"electrons_per_atom": 4.9, "centre_eV": -1.42, "lower_mark_eV": -2.3, "upper_mark_eV": -0.7}, "P 3p": {"electrons_per_atom": 4.9, "centre_eV": -1.05, "lower_mark_eV": -2.1, "upper_mark_eV": -0.3}}, "shares_within_0.3_eV_of_the_valence_band_top_percent": {"P 3p": 71, "Sr 4d": 21, "As 4p": 4, "the rest": 4}, "shares_within_0.3_eV_of_the_conduction_band_bottom_percent": {"Sr 4d": 41, "As 4s": 10, "As 4p": 7, "P 3p": 4, "the rest": 39}, "shares_of_the_highest_filled_state_percent": {"P 3p": 69, "Sr 4d": 23, "As 4p": 5, "the rest": 4}, "shares_of_the_lowest_empty_state_percent": {"Sr 4d": 29, "As 4s": 15, "As 4p": 4, "P 3p": 1, "the rest": 51}}, "ground_state": {"method": "r²SCAN+rVV10", "program": "our DFT code", "energy_above_hull_meV_per_atom": 30, "magnetic_order": "none"}, "notes_on_the_results": {"notes": ["The remaining notes are on the crystal's structure and ground state.", "At its size, the gap in r²SCAN+rVV10 is typically 20 to 40% too narrow, by our tests, and can be under half the real one."]}, "run_times": {"this_property": ["Our DFT code, r²SCAN+rVV10 single point with density of states, 2 runs (20 atoms, 4×4×4 k-mesh, 7×7×7 k-mesh for the density of states): 77 to 78 s each on 16 vCPUs (AMD EPYC).", "Of these, the runs added for the analysis of the shells (methods run: r²SCAN+rVV10) used 21 vCPU-minutes.", "Of these, the runs added for the analysis of the band edges (methods run: r²SCAN+rVV10) used 21 vCPU-minutes.", "A calculation may also rest on runs that weren't added for it."]}}